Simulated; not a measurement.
{"formula": "Y2OS2", "space_group": "P2_1/c", "property": "point defect", "of": {"defect": "interstitial O"}, "method": {"name": "r²SCAN supercell at one k-point, searched from several starting structures in PBEsol, corrected for its size, and set against HSE06's band edges", "program": "VASP 6.6.1, with our DFT code for the band edges and the permittivity, and pydefect 0.10.1 for the correction"}, "notes": ["Charges from +2 to −2 were calculated, in a supercell of 60 atoms whose images lie 9.7 Å apart. There, at one mean-value k-point, away from Γ, VASP relaxed 16 defect structures with PBEsol, and then, with r²SCAN, the best at each charge that the defect held. A relaxation stops, often at its first step in the second functional, once it is predicted to gain under 4 meV more in the first or 8 meV in the second, and that gain is counted. One that runs out of steps may have up to 50 meV left. The size correction (after Kumagai and Oba) uses a static permittivity of 15.8 to 17.3 by axis.", "The remaining notes are on the crystal's structure and ground state.", "The gap in r²SCAN is typically 20 to 30% too narrow, by our tests."], "values": {"host_band_gap_eV": 3.58, "stable_charges": [2, 0, -2], "transition_levels": [{"charges": "+2/0", "above_valence_band_eV": 0.43, "below_conduction_band_eV": 3.15}, {"charges": "0/-2", "above_valence_band_eV": 1.8, "below_conduction_band_eV": 1.78}], "formation_energy_with_fermi_level_at_valence_band_top_eV": {"+2": 0.94, "+1": 1.49, "0": 1.81, "-1": 4.22, "-2": 5.41}, "formation_energy_with_fermi_level_in_mid_gap_eV": 1.81, "growth_for_these_energies": {"favours_the_defect": "most", "chemical_potentials_from_elements_at_0_K_eV": {"O": -2.77}, "in_equilibrium_with": ["the phases into which the crystal would decompose, in its place", "elemental S", "solid Y₂S₃ (structure by analogy)", "solid Y₂O₂S from the Materials Project"]}, "opposite_growth": {"chemical_potentials_from_elements_at_0_K_eV": {"O": -5.46}, "in_equilibrium_with": ["the phases into which the crystal would decompose, in its place", "solid Y₂S₃ (structure by analogy)", "solid Y₂O₂S from the Materials Project", "solid Y₃S₄ (structure by analogy)"], "adds_to_formation_energy_eV": 2.69}, "capture_of_a_carrier": {"charge_before": 2, "captures": "electron", "zero_phonon_line_eV": 3.04, "relaxation_energy_eV": 1.86, "mean_phonon_energy_meV": 37, "huang_rhys_factor": 50.5, "classical_barrier_to_nonradiative_capture_eV": 0.19, "emission_peak_if_radiative_eV": 1.18, "emission_width_at_300_K_eV": 0.79}}, "structure": {"cell": {"a": 8.282, "b": 6.89, "c": 6.866, "beta": 99.48}, "sites": [["Y", "4e", 0.0757, 0.1444, 0.3217], ["Y", "4e", 0.3612, 0.5541, 0.2497], ["O", "4e", 0.1166, 0.0872, 0.6494], ["S", "4e", 0.1801, 0.6335, 0.5758], ["S", "4e", 0.4241, 0.2234, 0.4694]], "relaxed_in": "r²SCAN", "starting_structure": "a measured one from the Crystallography Open Database"}, "ground_state": {"method": "r²SCAN", "program": "our DFT code", "energy_above_hull_meV_per_atom": 11, "magnetic_order": "none"}, "notes_on_the_results": {"notes": ["Aligned by the mean electrostatic potential, HSE06's valence-band top lies 0.43 eV below r²SCAN's, and its conduction-band bottom 0.19 eV above r²SCAN's, whose gap is 2.97 eV with the supercell's settings. Unless it is said below, a deep level stays put while those edges move, so its depth changes by that edge's shift.", "The level (+2/0) takes more than one electron at once (negative U), and there the charge +1 lies 0.11 eV higher. The level (0/−2) takes more than one electron at once (negative U), and there the charge −1 lies 0.61 eV higher.", "At a charge of −2, it has 3 Y at 2.14 to 2.24 Å. At a charge of 0, it has 1 S at 1.65 Å. At a charge of +2, it has 1 S at 1.61 Å, and one S atom has moved 1.2 Å away from it.", "These energies put the crystal 11 meV per atom above its competing phases of other formulas, which is within the functional's error, so it is taken as level with them, which narrows the chemical potentials' range or fixes them. From its element at 0 K, whatever else that would form, it costs 2.77 eV less.", "At a charge of +2 the defect can capture an electron from the conduction-band bottom, which frees 3.04 eV. The atoms then move, by 8.0 amu^½ Å in mass-weighted distance, and give 1.86 eV to phonons, so the emission peaks at 1.18 eV. Of that relaxation, 0.22 eV is the correction for the cell's size, mostly for the ions' polarisation beyond it. The motion and its forces are only those within the cell. By the forces that set off that motion, the phonons' mean energy is 37 meV, and so the Huang–Rhys factor is 50. That makes the band 0.62 eV wide at half its height in the cold, and 0.79 eV at 300 K. The two states' parabolas cross 0.19 eV up, which is the classical barrier to capture without light. Any error in HSE06's gap passes into these energies. This capture is at the level (+2/+1), 0.55 eV above the valence-band top and 3.04 eV below the conduction-band bottom. That isn't among the levels above, since the state at a charge of +1 misses being stable by 0.11 eV where it comes nearest. In that state, with one unpaired electron and 69% of the atoms' spin on two S and one O, it has 1 S at 1.66 Å, and one S atom has moved 1.1 Å away from it. Stiff modes rule the phonons' mean energy, so the Huang–Rhys factor is a lower bound. In our tests in GaN, this method's emission peaks were 0.15 to 0.9 eV too low.", "O₂ is taken as no richer than at 1000 K and 1 bar, and all else is at 0 K. With the Fermi level less than 0.88 eV below the conduction-band bottom its energy is below zero, so it would form until it had pushed the Fermi level back.", "Each charge's spin was chosen at a k-point that splits degenerate levels, and in PBEsol unless another came close there, so a higher one may be the true one. Only its likeliest places were calculated, so a lower one may have been missed. Only the nearest neighbours are listed, so longer bonds may be left out. HSE06 often makes so wide a gap too narrow, by a few tenths of an eV or, in the widest, by over 2 eV, so levels may lie further from one edge or both than is given, and one just inside the true gap may be missed. The edges' error also passes into the formation energies of charged states, and of those with a shallow or localised carrier."], "on_the_method": {"known_error": "This sort of defect wasn't checked systematically, but donors' levels deeper than 0.1 eV were 0.4 eV from measured ones on average, and anion vacancies' 0.6 eV; formation energies were 0.5 eV off for Schottky and Frenkel pairs, nearly all in halides, and a like calculation of neutral oxygen vacancies was 0.8 eV off."}}, "run_times": {"this_property": ["Our DFT code, r²SCAN single point (20 atoms, 24 k-points): 11 s on 4 vCPUs (AMD EPYC).", "Our DFT code, HSE06 single point with band energies (20 atoms, 24 k-points, bands at 1 k-point): 1.8 min on 16 vCPUs (AMD EPYC).", "Our DFT code, r²SCAN single point with band energies (20 atoms, 54 k-points, bands at 4 k-points): 18 s on 4 vCPUs (AMD EPYC).", "Our DFT code, r²SCAN DFPT Γ-point phonons, permittivity and Born charges with their ground state (20 atoms, 24 k-points, further k-points of its own for the field's response): 55 s on 16 vCPUs (AMD EPYC).", "pydefect, finite-size charge corrections, 17 runs: 2 to 3 s each on 4 vCPUs, summing to 45 s.", "Its runs, timed or not, include those on the perfect crystal, and any on an element, but not those behind its hull of competing phases."]}}